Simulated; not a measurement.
{"formula": "RbLiCoO3", "space_group": "Cmcm", "property": "Bader charges", "method": {"name": "r²SCAN+U (U = 2.3 eV on Co), with Bader's analysis of the density", "program": "our DFT code", "known_error": "In our tests on over 100 crystals, our DFT code's and VASP's mean charges of an element differed by 0.01 e in the median, and by about 0.3 e at most, in perchlorates, where our DFT code's match a calculation with all the electrons."}, "notes": ["A Bader charge is not an oxidation state: in a salt it's usually smaller, and in an alloy it also counts how the atoms share the space.", "Our own script averages the atoms' charges, and gives any maximum of the density on a bond between two like atoms of a non-metal or metalloid to those atoms.", "The remaining notes are on the crystal's structure and ground state.", "In our tests on oxides, the gap in r²SCAN with a U missed measured ones by 0.5 eV on average, and was about as often too wide as too narrow.", "r²SCAN+U can choose the wrong magnetic order, or give one to a crystal that really has none."], "structure": {"cell": {"a": 5.507, "b": 10.102, "c": 5.377}, "sites": [["Rb", "4c", 0, 0.2328, 0.25], ["Li", "4c", 0, 0.9242, 0.25], ["Co", "4c", 0, 0.5507, 0.25], ["O", "4c", 0, 0.7251, 0.25], ["O", "8e", 0.276, 0, 0]], "relaxed_in": "r²SCAN+U (U = 2.3 eV on Co)", "starting_structure": "a calculated one from the Alexandria database"}, "values": {"mean_charges_e": {"Rb": 0.83, "Li": 0.91, "Co": 1.63, "O": -1.12}, "mean_basin_volumes_Å3": {"Rb": 21.1, "Li": 3.3, "Co": 7.8, "O": 14.2}}, "ground_state": {"method": "r²SCAN+U", "program": "our DFT code", "energy_above_hull_meV_per_atom": 100, "magnetic_order": "antiferromagnetic"}, "run_times": {"this_property": ["Our DFT code, r²SCAN+U single point with Bader charges (12 atoms, 256 k-points, spin-polarised): 2.5 min on 4 vCPUs (Intel Xeon)."]}}